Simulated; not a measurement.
{"formula": "TlCuHg2F8", "space_group": "P-1", "property": "plasma frequency and Fermi velocity", "method": {"name": "r²SCAN+U (U = 3 eV on Cu)", "program": "The DFT code and BoltzTraP2 26.3.1", "known_error": "In our tests on 28 metals, its plasma frequencies missed the measured ones by 13% in the median and were mostly too high, most of all in the magnets Fe and FeSn, at 1.7 and 2.6 times the measured."}, "notes": ["BoltzTraP2 interpolated the bands from 6962 irreducible k-points. The sums over the Fermi surface are at 300 K, without spin–orbit coupling. The plasma frequency is Drude's, unscreened. All electrons are taken to have one mean free path λ, which isn't calculated. Correlations that make electrons heavier are left out.", "These figures depend on the U, and this method can leave a real Mott insulator metallic.", "These are the figures of the magnetic order that is given, and can change much with that order.", "The remaining notes are on the crystal's structure and ground state.", "r²SCAN+U can choose the wrong magnetic order, or give one to a crystal that really has none."], "caution": "Some of these results are doubtful; see the notes after them.", "values": {"plasma_frequency_eV": 0.61, "rms_fermi_velocity_1e5_m_per_s": 2.23, "resistivity_times_mean_free_path_1e-16_ohm_m2": 335, "lowest_plasma_frequency_eV": 0.19, "highest_plasma_frequency_eV": 0.95, "resistivity_times_mean_free_path_along_best_axis_1e-16_ohm_m2": 150, "resistivity_times_mean_free_path_along_worst_axis_1e-16_ohm_m2": null}, "structure": {"cell": {"a": 3.913, "b": 5.464, "c": 7.974, "alpha": 84.76, "beta": 89.04, "gamma": 85.13}, "sites": [["Tl", "1a", 0, 0, 0], ["Cu", "1b", 0, 0, 0.5], ["Hg", "2i", 0.4907, 0.4719, 0.2631], ["F", "2i", 0.0389, 0.3129, 0.7678], ["F", "2i", 0.0526, 0.1742, 0.2857], ["F", "2i", 0.4012, 0.7717, 0.4773], ["F", "2i", 0.5037, 0.7541, 0.9757]], "relaxed_in": "r²SCAN+U (U = 3 eV on Cu)", "starting_structure": "a calculated one from the Alexandria database"}, "ground_state": {"method": "r²SCAN+U", "program": "dft", "energy_above_hull_meV_per_atom": 62, "magnetic_order": "antiferromagnetic", "kind_of_order_is_decided_in_this_method": false}, "notes_on_the_results": {"notes": ["The plasma frequency is 0.95 eV at 14° from a, 0.42 at 15° from the normal to the ac plane and 0.19 normal to the ab plane, with a root mean square of 0.61. On their own k-mesh, these sums have 0.040 states per eV and atom at the Fermi level.", "The resistivity times λ is 150 × 10⁻¹⁶ Ω m² at 11° from a, 564 at 13° from the normal to the ac plane and 2000 at 2° from the normal to the ab plane, with a harmonic mean of 335. A product of over 999 isn't given as a value, since it is only rough, and the k-mesh's noise can make it far too low.", "A plasma frequency under 0.2 eV may be mostly the k-mesh's noise.", "In this method it has few carriers, whose number rests on a slight overlap of the bands, so these figures are only rough.", "The remaining notes are on the crystal's structure and ground state.", "The magnetic order is undecided, since the lowest states are too close to rank with confidence.", "The crystal comes out as a metal with its U, which suits insulators: a U favours moments, and an order of charges or orbitals that would open a gap can be missed."]}, "run_times": {"this_property": ["r²SCAN+U single point with band energies, 30 runs (24 atoms, 300 k-points, spin-polarised): from 93 s (bands at 435 k-points) to 6.2 min (bands at 421 k-points) on 16 vCPUs, summing to 1.9 h.", "BoltzTraP2, band interpolation and Boltzmann transport, 4 runs (24 atoms, 4 bands): from 3 s (106 irreducible k-points) to 48 s (2,522 irreducible k-points) on 4 vCPUs (AMD EPYC), summing to 61 s.", "BoltzTraP2, band interpolation and Boltzmann transport (24 atoms, 4 bands, 6,962 irreducible k-points): 2.0 min on 32 vCPUs (AMD EPYC).", "Together these used 31 vCPU-hours."]}}